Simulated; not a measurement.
{"step": "MoO2I* → MoO2* + I*", "face": "Mo(111)", "about": "Part of a network of reactions for the thermal atomic layer deposition of Mo on itself. The slab was cut from the crystal at rev-vdW-DF2's lattice (a = 3.149 Å), and is 9.7 Å thick, with its lowest 50% of atoms held. In rev-vdW-DF2 its surface energy is 8% above that of the lowest face that was tried, (110). In rev-vdW-DF2's tests of this slab with Cl, CO and an adatom, a finer k-mesh than the energies' moved an energy of adsorption by up to 0.03 eV (1.5%), a wider cell (where the site was the same) by 0.010 eV (0.6%), and more held layers by 0.06 eV (3.7%), where the percentages are of those energies' mean size.", "method": "Plane-wave PAW DFT in our DFT code. rev-vdW-DF2 made the structures and vibrations, from starts that learned potentials proposed, and r²SCAN+rVV10, optB88-vdW and RPBE are single points on those structures. optB88-vdW is close kin to rev-vdW-DF2, so their agreement shows little, and RPBE has no dispersion, so it binds large fragments too weakly. A star marks what is adsorbed. Each fragment is alone in its cell on a clean face, where a film that grows is crowded and rough. Energies are electronic, with no zero-point energy unless they say so. The slab is Mo84, with its lowest 42 atoms held, in a cell of 1.20 nm² by 25 Å, with a dipole correction. Its k-mesh is 2×2 shifted for structures and 3×3 shifted for energies, which are extrapolated from a Gaussian smearing of 0.2 eV. Each energy had a search for lower electronic states. rev-vdW-DF2's also tested for a magnet, and the other methods have spin only where it found one. Wavenumbers are with the slab held still, so by the reduced mass the stretch of a bond to one of its atoms is too low, by up to about half where that atom is much the lighter. Reactants and products are each at their lowest found, and apart, from runs that aren't among those timed here. Atoms count as bonded within 1.22 times the sum of their covalent radii plus 0.1 Å, and hollows of different stacking aren't told apart.", "search": "The learned potential PET-MAD began 18 scans and 40 guesses with the bonds half made, and refined the lowest, which it also tried at 24 other places. Another learned potential climbed from 32 copies of the lowest tops. DFT tried 2 of the lowest paths, and a lower one may exist. Moves between sites and conformers are taken to be faster than the step. One calculator jumped between all these structures, which is the likely cause of any warning on its trajectory's energy.", "known_errors": ["Against 15 barriers of small molecules on Ru, Rh, Ir and NiAl, derived from measurements (three are those of functionals that match molecular beams, one of them RPBE), the mean absolute error was 0.41 eV (46% of the mean size) in rev-vdW-DF2, 0.50 (55%) in r²SCAN+rVV10, 0.35 (39%) in optB88-vdW and 0.16 (18%) in RPBE. On average rev-vdW-DF2 put the 7 from the gas 0.56 eV (77%) too low, the 5 splittings on the surface 0.29 eV (31%) too low and the 3 recombinations 0.28 eV (22%) too high. In rev-vdW-DF2, 29 differences between them of over 0.2 eV (0.87 on average) were 58% off, and 86% had the right sign. So rev-vdW-DF2 missed our pass mark (0.2 eV and 25%, with differences under 50% off and 85% right in sign). RPBE met it. Trends between faces are barely tested. No measured case had a halogen, a precursor or a large ligand, or was on Mo or a silicide.", "In all 26 whole reactions that were checked against tabulated enthalpies (of metal halides, carbonyls and RuO₄), all four methods put the way from the gaseous precursor to the film too far uphill, by a mean 1.6 to 1.9 eV a molecule (47% to 57% of the mean size). Their spread doesn't show this error, and how it's shared among the steps is unknown.", "A random 162 steps were searched again on PET-MAD alone, about three times as hard and from another seed. In rev-vdW-DF2 its top was over 0.1 eV lower (about 14% of a typical barrier) in 24, and that much higher in 11. Only 10 of the lower ones were converged saddles that lead to the products, and those were at most 0.5 eV lower.", "As a test of the program alone, VASP made r²SCAN+rVV10 single points on the same structures for 1099 steps of smaller fragments without spin. Its barriers differed from our DFT code's by a mean 0.004 eV (0.6% of their mean size), and by at most 0.03."], "outcome": "On the lowest proposed path DFT found no saddle, and its start relaxed straight to the products. The top is no stationary point: DFT relaxed it with its reacting coordinates held where PET-MAD's path was highest, and with springs on any other bond within the adsorbate that was about to part.", "reaction_energy_eV": {"rev-vdW-DF2": -0.42, "r²SCAN+rVV10": -0.47, "optB88-vdW": -0.42, "RPBE": -0.37, "range": "0.10 eV, 24% of their mean size (0.05 eV without RPBE)", "signs": "agree"}, "in_rev-vdW-DF2": {"apart": {"MoO2I*": "Mo to 7 Mo; I to 1 Mo; O to 2 Mo (×2)", "MoO2*": "Mo to 7 Mo; O to 2 Mo (×2)", "I*": "I to 3 Mo"}, "along_the_path": {"top": {"eV_against_the_top_on_the_structures_mesh": 0.0, "parting_Mo1–I2_Å": 4.06, "bonded": "Mo to 7 Mo; I to 3 Mo; O to 1 Mo; O to 2 Mo"}, "after": {"eV_against_the_top_on_the_structures_mesh": -0.03, "parting_Mo1–I2_Å": 3.73, "bonded": "Mo to 7 Mo; I to 3 Mo; O to 1 Mo; O to 2 Mo"}}, "at_the_top": {"bonds_to_the_slab_Å": {"Mo1–Mo(s)": [2.55, 2.67, 2.79, 2.83, 3.02, 3.12, 3.17], "I2–Mo(s)": [2.89, 2.9, 3.25], "O3–Mo(s)": [1.97], "O4–Mo(s)": [2.06, 2.16]}, "own_bonds_Å": {"Mo1–O3": 1.89, "Mo1–O4": 1.96}, "bader_charge_e": -1.68, "bader_charges_e": {"Mo1": 0.84, "I2": -0.41, "O3": -1.02, "O4": -1.09}, "work_function_eV": {"clean": 4.27, "with_it": 4.5}, "d_band_centre_of_the_bonded_atoms_when_clean_eV": -0.16, "largest_move_of_a_slab_atom_Å": 0.16, "wavenumbers_cm-1": "25i 79 90 117 144 173 195 260 384 394 548 637", "structure_Å": "Mo1 0.00 0.00 1.01; I2 -3.25 2.27 1.87; O3 -1.28 -1.12 1.85; O4 1.77 0.80 1.28; Mo(s) -0.01 -0.11 -1.53; Mo(s) 0.83 -2.55 -0.67; Mo(s) 1.74 1.90 -0.58; Mo(s) -2.58 0.39 -0.70; Mo(s) 2.59 -0.64 0.04; Mo(s) -1.72 -2.02 0.16; Mo(s) -0.96 2.33 0.12; Mo(s) -5.04 0.92 0.04"}}, "notes": ["Another path has a saddle in rev-vdW-DF2, at +0.40 eV from this top.", "In rev-vdW-DF2, r²SCAN+rVV10, optB88-vdW, RPBE the top lies below the reactants or the products, so the barrier is at least the rise to the higher of those."], "doubts": ["Some of these results are doubtful; see the notes after them."], "notes_on_the_results": {"doubts": ["MoO2I* has a pose 0.33 eV lower in rev-vdW-DF2 that counts as broken, though its Mo–I distance is only 3.57 Å, so its energy depends on where a bond is taken to end."]}, "run_times": ["a search for a fragment's poses with the learned potential PET-MAD (88 atoms): 609 s on 16 vCPUs (Intel Xeon).", "a search for a step's saddles with the learned potential PET-MAD (88 atoms): 844 s on 16 vCPUs (Intel Xeon).", "rev-vdW-DF2 search for a saddle and its ends in our DFT code, with the learned potential PET-MAD choosing the steps (88 atoms): 2,666 s on 16 vCPUs (Intel Xeon).", "rev-vdW-DF2 relaxation of a slab in our DFT code (84 atoms): 71 s on 16 vCPUs (Intel Xeon).", "rev-vdW-DF2 single point on a slab in our DFT code, with a search for lower electronic states, 3 runs (84 to 88 atoms): 55 to 929 s each on 16 vCPUs (AMD EPYC, Intel Xeon).", "r²SCAN+rVV10 single point on a slab in our DFT code, with a search for lower electronic states, 2 runs (84 to 88 atoms): 183 to 241 s each on 16 vCPUs (AMD EPYC).", "optB88-vdW single point on a slab in our DFT code, with a search for lower electronic states, 2 runs (84 to 88 atoms): 81 to 224 s each on 16 vCPUs (Intel Xeon).", "RPBE single point on a slab in our DFT code, with a search for lower electronic states, 2 runs (84 to 88 atoms): 74 to 168 s each on 16 vCPUs (Intel Xeon).", "searches for saddles and their ends with a learned potential, and not DFT (88 atoms): 23 s on one shared H100.", "rev-vdW-DF2 force constants of an adsorbate by finite differences in our DFT code (88 atoms): 945 s on 16 vCPUs (AMD EPYC)."]}